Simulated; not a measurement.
{"formula": "Ca4As2O", "space_group": "I4/mmm", "property": "surface energy and band edges", "of": {"face": "(0 0 1)", "termination": "Ca, with As at 0.53 Å beneath it as cut"}, "method": {"name": "r²SCAN on a slab, with HSE06 for the band edges that are marked so", "program": "dft", "known_error": "In our tests on ten faces, ionisation energies were on average 0.4 eV off in HSE06 and 0.8 in r²SCAN, and up to 1.1 and 1.7 too low (MgO), and seven faces' affinities 0.3 and 0.4 eV off on average, and up to 0.9 and 1.2; the surface energy is untested."}, "notes": ["The band edges are the crystal's own, and leave out the face's states in the gap.", "The cut breaks 9.7 Ca–As (2.95 Å) bonds per nm², for the two new faces together.", "The slab is bare and stoichiometric. A learned potential (PET-OMat) chose its cut and starting positions, from which r²SCAN relaxed it, with its middle held. A reconstruction may have been missed.", "The remaining notes are on the crystal's structure and ground state.", "The gap in r²SCAN is typically 20 to 30% too narrow, by our tests."], "values": {"surface_energy_J_per_m2": 0.64, "ionisation_energy_eV": 3.74, "electron_affinity_eV": 2.16, "ionisation_energy_hse06_eV": 3.95, "electron_affinity_hse06_eV": 2.01, "gap_at_face_eV": 1.42, "filled_surface_states_above_valence_top_eV": 0.17, "tensile_surface_stress_averaged_over_directions_N_per_m": 1.0, "outer_atoms_move_out_from_slab_middle_A": {"Ca": -0.09}}, "structure": {"cell": {"a": 4.534, "c": 15.389}, "sites": [["Ca", "4c", 0, 0.5, 0], ["Ca", "4e", 0, 0, 0.1713], ["As", "4e", 0, 0, 0.363], ["O", "2a", 0, 0, 0]], "relaxed_in": "r²SCAN", "starting_structure": "a calculated one from the Materials Project", "slab": {"atoms": 21, "thickness_A": 23.1, "surface_cell": {"a": 4.53, "b": 4.53, "gamma": 90.0}}}, "ground_state": {"method": "r²SCAN", "program": "dft", "energy_above_hull_meV_per_atom": 0, "magnetic_order": "none"}, "run_times": {"this_property": ["The learned potential PET-OMat, first guess at the structure, which DFT may not use (7 atoms): 14 s on 4 vCPUs (AMD EPYC).", "The learned potential PET-OMat, screening and relaxations of candidate slabs, 3 runs (at most 128 atoms): from 46 s (1 face) to 3.6 min (14 faces) on 16 vCPUs (AMD EPYC), summing to 5.5 min.", "r²SCAN relaxation in a fixed cell (14 atoms, 16 k-points, cell with vacuum, 5 steps): 18 s on 4 vCPUs (AMD EPYC).", "r²SCAN relaxation in a fixed cell, 9 runs (cell with vacuum): from 9 s (21 atoms, 16 k-points, 2 steps) to 92 s (84 atoms, 9 k-points, 5 steps) on 16 vCPUs (AMD EPYC), summing to 7.1 min.", "r²SCAN single point, 8 runs: from 9 s (7 atoms, 100 k-points) to 45 s (28 atoms, 9 k-points, cell with vacuum) on 4 vCPUs (AMD EPYC), summing to 2.7 min.", "r²SCAN single point, 12 runs (cell with vacuum): from 16 s (56 atoms, 3 k-points) to 77 s (84 atoms, 12 k-points) on 16 vCPUs (AMD EPYC), summing to 8.5 min.", "r²SCAN single point with band energies, 5 runs (cell with vacuum): from 11 s (21 atoms, 25 k-points, bands at 17 k-points) to 2.7 min (84 atoms, 10 k-points, bands at 18 k-points) on 16 vCPUs (AMD EPYC), summing to 9.5 min.", "r²SCAN single point with band energies (7 atoms, 75 k-points, bands at 1 k-point): 6 s on 4 vCPUs (AMD EPYC).", "HSE06 single point with band energies (7 atoms, 75 k-points, bands at 1 k-point): 10 s on 16 vCPUs (AMD EPYC).", "HSE06 single point, 3 runs (cell with vacuum): from 31 s (14 atoms, 9 k-points) to 75 min (56 atoms, 3 k-points) on 16 vCPUs (AMD EPYC), summing to 86 min.", "HSE06 single point, 2 runs (56 atoms, 4 k-points, cell with vacuum): 33 to 42 min each on 32 vCPUs (AMD EPYC).", "Together these used 72 vCPU-hours.", "These runs were for 5 cuts of its faces together."]}}